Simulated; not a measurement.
{"formula": "AgBSe2", "space_group": "I-42d", "property": "self-trapping of a carrier as a small polaron", "of": {"carrier": "hole"}, "method": {"name": "r²SCAN supercell at one k-point, searched from several distortions in PBEsol, with the carrier's self-interaction avoided by taking its energy from an orbital of the distorted, neutral cell and its forces from a run with a twentieth of it", "program": "VASP 6.6.1, with our DFT code for the permittivities", "known_error": "In 34 cases in oxides and halides, of which only three were free holes, it agreed with measurement on whether a carrier traps itself."}, "notes": ["A starting distortion around a single atom was calculated for Se and Ag, and for no other element.", "The remaining notes are on the crystal's structure and ground state.", "r²SCAN puts Cu's and Ag's filled d levels too high, so such a compound's gap is typically 0.6 to 1.1 eV too narrow, and can close."], "values": {"trapping_energy_eV": 0.0}, "structure": {"cell": {"a": 5.79, "c": 9.119}, "sites": [["Ag", "4a", 0, 0, 0], ["B", "4b", 0, 0, 0.5], ["Se", "8d", 0.3302, 0.25, 0.125]], "relaxed_in": "r²SCAN", "starting_structure": "a calculated one from the Alexandria database"}, "ground_state": {"method": "r²SCAN", "program": "our DFT code", "energy_above_hull_meV_per_atom": 54, "magnetic_order": "none"}, "notes_on_the_results": {"notes": ["The supercell has 48 atoms, and its images lie 10.2 Å apart. In that cell, at one mean-value k-point, away from Γ, VASP relaxed four starting distortions with PBEsol, in which none bound the hole, and then the likeliest of them with r²SCAN. In r²SCAN, at that k-point, the undistorted cell's highest filled orbital is 63% on Se and 33% on Ag, counting only what lies within spheres about the atoms.", "No self-trapped hole was found. From the likeliest starting structure it spread too far to count as localised in both functionals, even when the forces that it exerts on the atoms were artificially increased. So the trapping energy is given as 0. A large polaron, wider than the cell, isn't ruled out."]}, "run_times": {"this_property": ["Our DFT code, r²SCAN single point (8 atoms, 75 k-points): 8 s on 4 vCPUs (Intel Xeon Platinum 8488C).", "Our DFT code, r²SCAN DFPT Γ-point phonons, permittivity and Born charges with their ground state (8 atoms, 5×5×5 k-mesh, further k-points of its own for the field's response): 32 s on 16 vCPUs (AMD EPYC)."]}}